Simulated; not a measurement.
{"series": "Al(CH3CH(CH2)CH3)3I* + TiI3* → Al(CH3CH(CH2)CH3)2I* + Ti(CH3CH(CH2)CH3)I3* (CH3CH(CH2)CH3 is isobutyl, C4H9), on the clean faces of conductors", "what_changes": "the face", "about": "These values are gathered from the members' own records, and the series may have further members that aren't given here. A pair of members is compared in the methods that have both. The methods disagree on it if two put it in opposite orders, each by more than any stated margin, and it's otherwise too close to tell if one is within that margin. Signs are counted likewise. A percentage is null where the mean size is within the margin. Agreement between methods doesn't show that they're right.", "quantities": [{"quantity": "the reaction's energy, in eV", "methods_and_checks": ["Plane-wave PAW DFT. rev-vdW-DF2 made the structures and vibrations, from starts that learned potentials proposed, and r²SCAN+rVV10, optB88-vdW and RPBE are single points on those structures. optB88-vdW is close kin to rev-vdW-DF2, so their agreement shows little, and RPBE has no dispersion, so it binds large fragments too weakly. A star marks what is adsorbed. Each fragment is alone in its cell on a clean face, where a film that grows is crowded and rough. Energies are electronic, with no zero-point energy unless they say so. Against 9 binding energies of H, O and small molecules on Ru, Rh and Ir, derived from measurements, the mean absolute error was 0.33 eV (29% of the mean size) in rev-vdW-DF2, 0.49 (43%) in r²SCAN+rVV10, 0.33 (29%) in optB88-vdW and 0.29 (25%) in RPBE. In rev-vdW-DF2, all of them were too strong. RPBE's error is mostly that of NH₃ and two alkanes, which it binds too weakly or not at all. In rev-vdW-DF2, 7 differences between them of over 0.2 eV (0.61 on average) were 25% off, and 100% had the right sign. So rev-vdW-DF2 missed our pass mark (0.2 eV and 25%, with differences under 50% off and 85% right in sign). Trends between faces are barely tested. No measured case had a halogen, a precursor or a large ligand, or was on Mo or a compound. In all 26 whole reactions that were checked against tabulated enthalpies (of metal halides, carbonyls and RuO₄), all four methods put the way from the gaseous precursor to the film too far uphill, by a mean 1.6 to 1.9 eV a molecule (47% to 57% of the mean size). Their spread doesn't show this error, and how it's shared among the steps is unknown."], "members": [{"member": "Al₃Ti(110)", "note": "Ti(CH3CH(CH2)CH3)I3* has a moment in r²SCAN+rVV10 that differs from rev-vdW-DF2's by over 2 μB, so that energy may include the slab's own magnetism.", "rev-vdW-DF2": -0.28, "r²SCAN+rVV10": -0.44, "optB88-vdW": -0.11, "RPBE": 0.23}, {"member": "γ-TiAl(110)", "rev-vdW-DF2": -0.32, "r²SCAN+rVV10": -0.44, "optB88-vdW": -0.18, "RPBE": 0.23}], "agreement": {"margin": 0.05, "all methods but RPBE": {"on_each_member's_sign": {"agree": 2, "disagree": 0}, "on_each_pair's_order": {"agree": 0, "disagree": 0, "too_close_to_tell": 1}}, "all methods": {"on_each_member's_sign": {"agree": 0, "disagree": 2}, "on_each_pair's_order": {"agree": 0, "disagree": 0, "too_close_to_tell": 1}}, "r²SCAN+rVV10 against rev-vdW-DF2": {"on_each_member's_sign": {"agree": 2, "disagree": 0}, "on_each_pair's_order": {"agree": 0, "disagree": 0, "too_close_to_tell": 1}, "mean_difference": -0.14, "mean_absolute_difference_as_percent_of_the_mean_size": 46.7, "mean_absolute_difference_in_changes_between_members_as_percent_of_their_mean_size": null}, "optB88-vdW against rev-vdW-DF2": {"on_each_member's_sign": {"agree": 2, "disagree": 0}, "on_each_pair's_order": {"agree": 0, "disagree": 0, "too_close_to_tell": 1}, "mean_difference": 0.155, "mean_absolute_difference_as_percent_of_the_mean_size": 51.7, "mean_absolute_difference_in_changes_between_members_as_percent_of_their_mean_size": null}, "RPBE against rev-vdW-DF2": {"on_each_member's_sign": {"agree": 0, "disagree": 2}, "on_each_pair's_order": {"agree": 0, "disagree": 0, "too_close_to_tell": 1}, "mean_difference": 0.53, "mean_absolute_difference_as_percent_of_the_mean_size": 176.7, "mean_absolute_difference_in_changes_between_members_as_percent_of_their_mean_size": null}}}, {"quantity": "the barrier, as the rise from the reactants to the highest of them, the top and the products, in eV", "methods_and_checks": ["Plane-wave PAW DFT. rev-vdW-DF2 made the structures and vibrations, from starts that learned potentials proposed, and r²SCAN+rVV10, optB88-vdW and RPBE are single points on those structures. optB88-vdW is close kin to rev-vdW-DF2, so their agreement shows little, and RPBE has no dispersion, so it binds large fragments too weakly. A star marks what is adsorbed. Each fragment is alone in its cell on a clean face, where a film that grows is crowded and rough. Energies are electronic, with no zero-point energy unless they say so. Against 15 barriers of small molecules on Ru, Rh, Ir and NiAl, derived from measurements (three are those of functionals that match molecular beams, one of them RPBE), the mean absolute error was 0.41 eV (46% of the mean size) in rev-vdW-DF2, 0.50 (55%) in r²SCAN+rVV10, 0.35 (39%) in optB88-vdW and 0.16 (18%) in RPBE. On average rev-vdW-DF2 put the 7 from the gas 0.56 eV (77%) too low, the 5 splittings on the surface 0.29 eV (31%) too low and the 3 recombinations 0.28 eV (22%) too high. In rev-vdW-DF2, 29 differences between them of over 0.2 eV (0.87 on average) were 58% off, and 86% had the right sign. So rev-vdW-DF2 missed our pass mark (0.2 eV and 25%, with differences under 50% off and 85% right in sign). RPBE met it. Trends between faces are barely tested. No measured case had a halogen, a precursor or a large ligand, or was on Mo or a silicide. In all 26 whole reactions that were checked against tabulated enthalpies (of metal halides, carbonyls and RuO₄), all four methods put the way from the gaseous precursor to the film too far uphill, by a mean 1.6 to 1.9 eV a molecule (47% to 57% of the mean size). Their spread doesn't show this error, and how it's shared among the steps is unknown."], "members": [{"member": "Al₃Ti(110)", "note": "On the lowest proposed path DFT couldn't converge this step's saddle, so the barrier is only an estimate, which may be too high or too low. Ti(CH3CH(CH2)CH3)I3* has a moment in r²SCAN+rVV10 that differs from rev-vdW-DF2's by over 2 μB, so that energy may include the slab's own magnetism. The top has a moment in r²SCAN+rVV10 that differs from rev-vdW-DF2's by over 2 μB, so that energy may include the slab's own magnetism.", "optB88-vdW": 1.03, "RPBE": 1.62}, {"member": "γ-TiAl(110)", "note": "The top has a moment, but r²SCAN+rVV10 would make the whole slab a magnet. So that method ran without spin, and its energy includes rev-vdW-DF2's change with spin, of -0.01 eV. The top has a moment in RPBE that differs from rev-vdW-DF2's by over 2 μB, so that energy may include the slab's own magnetism.", "r²SCAN+rVV10": 1.19, "optB88-vdW": 1.13, "RPBE": 1.76}]}]}